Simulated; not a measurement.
{"material": "amorphous SiO₂/largely crystalline HfO₂ with an oxide layer of 75% Rb and 25% Mg", "family": "dipole layers between amorphous silica and largely crystalline hafnia", "design": {"dopant": "Rb", "codopant": "Mg", "share": 25}, "added_cations_1e14_per_cm2": {"Mg": 1.81, "Rb": 5.44}, "method": "Learned potentials made this structure. NEP89 quenched the two films, and PET-MAD relaxed them, and then, with every mass set to 25 u, melted the middle of the stack at 5000 K, held it at 3200 K for 4.5 ps, cooled it to 1400 K in 9 ps and then to 100 K, and relaxed it. r²SCAN at 500 eV (PAW, Γ point, dipole correction) then relaxed it for up to 12 steps, towards 0.12 eV/Å. Atoms tagged 0 stayed where the potentials put them, and those tagged 2 moved as one body. The undoped stacks' and crystalline oxides' values were calculated beforehand in the DFT code, with the same PAW files. A threshold shift is the vacuum step of a blank, which is the same stack with a layer of HfO₂, less this stack's.", "check_against_measurements": "This method missed its check: for six elements, differences between mean shifts were 0.32 V off, where 0.25 was allowed and predicting no change gives 0.44. That supports a large change's direction, and not its size. The other quantities are unchecked. No measured shift was compared for Rb.", "limits": "There is no silicon channel, gate metal or fixed charge, and the layer was put at the interface by hand. The potentials have no explicit long-range electrostatics. PET-MAD's energies favour large dipoles more than r²SCAN's do, so it probably exaggerates differences between layers. The slab's free faces can set its gap. The melt's height is fixed by an assumed volume for each oxide, which the added thickness mostly repeats.", "note": "This is one small glass. Its step scatters from glass to glass by 0.6 to 1.2 V, depending on the layer, so only the mean of many is a prediction. A state's shares are as the DFT code divides it among the atoms, and another division would give other shares.", "zero_of_the_shifts": "The blank only adds HfO₂ to HfO₂, which should shift nothing, yet its vacuum step lies 0.26 ± 0.05 V from that of the stack with no layer, for an unknown cause. So the zero of these shifts is unsure by about that much, and those from the blank were mostly more negative than the measured ones.", "threshold_shift_of_all_cells_V": {"mean": -1.719, "standard_error": 0.12, "cells": 122, "mean_from_the_stack_with_no_layer": -1.463}, "r2SCAN": {"vacuum_step_hafnia_less_silica_eV": -0.007, "slab_gap_eV": 3.866, "highest_filled_state_shares": {"O": 0.94, "Si": 0.0, "Hf": 0.06, "Mg": 0.0, "Rb": 0.0}, "lowest_empty_state_shares": {"O": 0.64, "Si": 0.21, "Hf": 0.02, "Mg": 0.03, "Rb": 0.1}, "threshold_shift_V": -1.388, "largest_force_left_eV_per_angstrom": 0.112, "dopants": {"Mg": {"effective_coordination_number": 4.41, "oxygen_bond_angstrom": 2.011, "share_of_its_oxygens_on_Si": 0.14, "share_of_its_oxygens_on_Hf": 0.86}, "Rb": {"effective_coordination_number": 6.43, "oxygen_bond_angstrom": 2.994, "share_of_its_oxygens_on_Si": 0.61, "share_of_its_oxygens_on_Hf": 0.48}}, "Si_O_Si_bridges": 45, "oxygens_on_one_Si": 6, "O_O_bonds": 0}, "structure_from_the_learned_potentials": {"cell_angstrom": [10.5, 10.5, 29.0], "elements": "O O Si O Si O O O O O Si Si O O O O O O O Si O O Si O O O O O Si O O O O Si O Si O Si O O Si O O O Si O O O Si O Si Si Si Si Si O O O O O O O O O Si Si Si Si O Si O Si O O O Hf O O O O O O O Hf Hf O O O O O Hf Hf O O O O O O Hf Hf O O Hf O Hf O O Hf Hf O Hf Hf O O Hf O Hf O O Hf O O O O O O Hf O Hf O O Hf O O O Hf O Hf Hf O O Hf Hf O Mg O Rb Rb Mg Rb O Rb O Rb O O Rb", "tags": "1110110010000111110001001100101010111010100110110100000000110000011111112122121211122221112122111121111112211221122212222121222211221112112221121111111111111", "positions_angstrom": [[4.378, 3.675, 10.77], [10.219, 4.767, 9.561], [1.321, 0.787, 9.298], [2.556, 7.418, 8.735], [5.958, 3.582, 11.228], [4.236, 2.454, 13.774], [2.048, 0.667, 7.908], [3.734, 3.728, 5.975], [1.336, 9.698, 9.853], [0.396, 8.59, 7.691], [4.088, 7.032, 8.385], [5.14, 9.681, 6.856], [4.251, 5.845, 7.298], [6.49, 4.72, 12.322], [3.019, 8.973, 14.233], [0.107, 5.738, 12.075], [0.225, 7.336, 10.011], [6.066, 2.141, 11.949], [7.866, 5.01, 7.586], [4.957, 4.532, 6.659], [5.914, 10.472, 8.057], [8.237, 10.456, 9.34], [1.022, 4.642, 8.548], [4.654, 8.32, 7.595], [6.766, 1.887, 14.551], [6.329, 8.998, 10.241], [7.579, 8.41, 7.886], [7.849, 2.363, 8.325], [2.672, 2.156, 13.382], [9.134, 9.117, 5.814], [2.263, 3.26, 12.204], [1.551, 3.405, 7.637], [6.886, 4.054, 9.991], [1.189, 8.236, 9.039], [4.114, 8.776, 11.81], [9.978, 6.002, 10.596], [6.242, 7.243, 12.143], [7.139, 3.821, 8.405], [0.111, 10.394, 15.073], [9.204, 5.132, 5.443], [2.788, 3.299, 10.644], [6.347, 9.361, 5.78], [3.873, 10.435, 6.183], [2.197, 4.553, 9.74], [5.33, 8.014, 11.01], [7.524, 7.031, 5.699], [8.382, 6.26, 10.871], [2.278, 1.847, 10.108], [2.306, 0.413, 6.325], [5.147, 0.034, 13.453], [7.704, 5.474, 6.037], [7.001, 9.549, 8.881], [0.225, 5.644, 5.83], [2.143, 3.384, 6.095], [7.676, 8.526, 6.261], [5.615, 3.677, 7.876], [6.231, 4.824, 5.631], [2.024, 1.841, 5.591], [4.776, 6.934, 9.886], [10.348, 1.359, 9.032], [0.423, 7.21, 5.374], [0.58, 5.734, 7.424], [1.295, 9.807, 5.659], [1.266, 4.502, 5.266], [0.193, 8.676, 6.099], [7.401, 6.071, 12.176], [10.114, 6.206, 13.596], [8.758, 1.521, 9.494], [8.423, 6.189, 13.464], [5.659, 1.64, 13.476], [8.753, 1.966, 10.988], [3.706, 9.845, 13.058], [9.146, 6.93, 21.9], [2.258, 1.804, 19.318], [7.396, 9.682, 23.673], [5.649, 8.393, 23.293], [4.51, 3.589, 18.81], [2.15, 4.41, 21.71], [1.714, 6.911, 16.318], [3.9, 2.0, 23.732], [3.926, 0.005, 20.086], [5.927, 6.076, 17.606], [10.235, 8.368, 16.804], [9.152, 3.151, 23.298], [0.398, 0.566, 22.199], [5.654, 4.401, 21.713], [0.402, 2.0, 23.727], [7.776, 3.275, 18.901], [9.128, 7.052, 18.901], [1.919, 10.263, 17.241], [9.147, 8.394, 23.292], [9.229, 8.871, 19.745], [3.893, 9.684, 23.668], [7.397, 7.242, 23.72], [4.285, 6.169, 19.834], [0.835, 8.506, 19.392], [2.142, 5.401, 18.261], [0.422, 5.598, 20.083], [7.398, 5.811, 22.193], [9.092, 1.534, 18.984], [7.375, 0.968, 20.211], [9.616, 1.542, 17.105], [5.813, 10.056, 19.525], [0.06, 0.377, 19.977], [1.165, 8.751, 15.422], [3.895, 7.244, 23.719], [3.898, 4.439, 23.665], [1.616, 3.614, 19.301], [1.457, 4.782, 16.216], [0.394, 9.685, 23.664], [3.896, 5.813, 22.193], [6.037, 6.997, 19.394], [7.344, 5.612, 20.126], [7.402, 1.998, 23.734], [3.899, 0.566, 22.205], [0.4, 4.44, 23.661], [2.004, 10.34, 19.253], [5.652, 9.652, 21.715], [2.149, 6.932, 21.895], [5.652, 3.148, 23.3], [2.151, 1.68, 21.911], [10.125, 5.161, 17.503], [5.648, 6.926, 21.903], [1.722, 2.362, 14.642], [2.146, 9.656, 21.71], [9.15, 4.405, 21.71], [2.151, 3.152, 23.296], [5.651, 1.677, 21.918], [0.56, 6.966, 18.111], [8.507, 10.055, 18.355], [9.149, 1.68, 21.914], [7.4, 0.563, 22.206], [10.245, 3.125, 19.55], [0.163, 5.073, 14.6], [3.476, 4.802, 16.019], [2.147, 8.396, 23.289], [1.498, 3.112, 17.278], [6.063, 2.719, 19.709], [0.397, 5.815, 22.188], [7.403, 4.438, 23.668], [9.142, 9.655, 21.713], [9.147, 4.96, 19.398], [4.136, 5.25, 17.89], [0.398, 7.244, 23.715], [0.942, 1.427, 16.26], [2.704, 0.616, 12.721], [7.703, 4.046, 16.086], [5.381, 8.226, 15.723], [9.388, 10.128, 16.62], [4.061, 1.812, 16.555], [5.257, 8.619, 18.364], [9.658, 9.773, 12.04], [5.735, 1.275, 18.457], [9.41, 2.62, 13.413], [0.206, 7.674, 13.896], [7.219, 8.527, 20.115], [3.105, 5.983, 13.056]]}, "structure_after_r2SCAN": {"cell_angstrom": [10.5, 10.5, 29.0], "elements": "O O Si O Si O O O O O Si Si O O O O O O O Si O O Si O O O O O Si O O O O Si O Si O Si O O Si O O O Si O O O Si O Si Si Si Si Si O O O O O O O O O Si Si Si Si O Si O Si O O O Hf O O O O O O O Hf Hf O O O O O Hf Hf O O O O O O Hf Hf O O Hf O Hf O O Hf Hf O Hf Hf O O Hf O Hf O O Hf O O O O O O Hf O Hf O O Hf O O O Hf O Hf Hf O O Hf Hf O Mg O Rb Rb Mg Rb O Rb O Rb O O Rb", "tags": "1110110010000111110001001100101010111010100110110100000000110000011111112122121211122221112122111121111112211221122212222121222211221112112221121111111111111", "positions_angstrom": [[4.382, 3.672, 10.679], [10.178, 4.73, 9.498], [1.319, 0.783, 9.297], [2.556, 7.418, 8.735], [5.943, 3.566, 11.182], [4.225, 2.364, 13.661], [2.048, 0.667, 7.908], [3.734, 3.728, 5.975], [1.343, 9.693, 9.845], [0.396, 8.59, 7.691], [4.088, 7.032, 8.385], [5.14, 9.681, 6.856], [4.251, 5.845, 7.298], [6.449, 4.708, 12.283], [2.984, 8.963, 14.102], [0.027, 5.673, 11.958], [0.19, 7.315, 9.949], [6.054, 2.106, 11.846], [7.866, 5.01, 7.586], [4.957, 4.532, 6.659], [5.914, 10.472, 8.057], [8.229, 10.461, 9.337], [1.022, 4.642, 8.548], [4.654, 8.32, 7.595], [6.753, 1.748, 14.431], [6.319, 8.986, 10.222], [7.579, 8.41, 7.886], [7.849, 2.363, 8.325], [2.664, 2.098, 13.243], [9.134, 9.117, 5.814], [2.282, 3.274, 12.139], [1.551, 3.405, 7.637], [6.894, 4.067, 9.977], [1.189, 8.236, 9.039], [4.044, 8.732, 11.673], [9.912, 5.984, 10.505], [6.196, 7.232, 12.105], [7.139, 3.821, 8.405], [-0.029, 10.334, 14.779], [9.204, 5.132, 5.443], [2.792, 3.321, 10.593], [6.347, 9.361, 5.78], [3.873, 10.435, 6.183], [2.191, 4.592, 9.722], [5.307, 7.992, 10.959], [7.524, 7.031, 5.699], [8.312, 6.264, 10.769], [2.273, 1.876, 10.052], [2.306, 0.413, 6.325], [5.134, -0.045, 13.267], [7.704, 5.474, 6.037], [7.001, 9.549, 8.881], [0.225, 5.644, 5.83], [2.143, 3.384, 6.095], [7.676, 8.526, 6.261], [5.615, 3.677, 7.876], [6.231, 4.824, 5.631], [2.024, 1.841, 5.591], [4.81, 6.888, 9.844], [10.344, 1.342, 9.024], [0.423, 7.21, 5.374], [0.58, 5.734, 7.424], [1.295, 9.807, 5.659], [1.266, 4.502, 5.266], [0.193, 8.676, 6.099], [7.353, 6.061, 12.092], [10.054, 6.188, 13.458], [8.758, 1.522, 9.485], [8.363, 6.213, 13.368], [5.642, 1.55, 13.354], [8.747, 1.996, 10.965], [3.664, 9.808, 12.918], [8.964, 6.933, 21.546], [2.073, 1.716, 18.984], [7.215, 9.685, 23.319], [5.467, 8.396, 22.939], [4.348, 3.615, 18.528], [1.969, 4.413, 21.356], [1.579, 6.893, 16.111], [3.718, 2.003, 23.378], [3.756, -0.07, 19.725], [5.774, 6.052, 17.231], [10.064, 8.359, 16.555], [8.971, 3.154, 22.944], [0.216, 0.569, 21.845], [5.472, 4.404, 21.359], [0.22, 2.003, 23.372], [7.624, 3.259, 18.531], [8.916, 7.026, 18.58], [1.77, 10.156, 16.936], [8.965, 8.397, 22.938], [9.023, 8.861, 19.398], [3.712, 9.687, 23.313], [7.216, 7.245, 23.366], [4.13, 6.255, 19.442], [0.65, 8.468, 19.11], [1.98, 5.327, 17.998], [0.234, 5.602, 19.748], [7.216, 5.814, 21.839], [8.926, 1.528, 18.642], [7.228, 0.984, 19.867], [9.474, 1.505, 16.778], [5.666, 10.067, 19.173], [-0.129, 0.344, 19.62], [1.103, 8.769, 15.291], [3.714, 7.247, 23.365], [3.716, 4.442, 23.311], [1.466, 3.545, 19.034], [1.301, 4.727, 15.996], [0.212, 9.688, 23.31], [3.715, 5.816, 21.839], [5.909, 7.007, 19.002], [7.139, 5.569, 19.772], [7.22, 2.001, 23.38], [3.717, 0.569, 21.851], [0.218, 4.444, 23.307], [1.838, 10.258, 18.976], [5.47, 9.655, 21.361], [1.967, 6.935, 21.541], [5.471, 3.151, 22.946], [1.969, 1.683, 21.557], [9.95, 5.123, 17.213], [5.466, 6.929, 21.549], [1.663, 2.249, 14.457], [1.964, 9.659, 21.355], [8.969, 4.408, 21.356], [1.969, 3.155, 22.942], [5.47, 1.68, 21.564], [0.381, 6.917, 17.857], [8.274, 10.046, 18.007], [8.967, 1.683, 21.56], [7.218, 0.566, 21.852], [10.085, 3.096, 19.261], [0.029, 4.994, 14.413], [3.311, 4.757, 15.722], [1.965, 8.399, 22.935], [1.317, 3.056, 17.018], [5.917, 2.76, 19.405], [0.216, 5.818, 21.834], [7.221, 4.441, 23.314], [8.96, 9.658, 21.359], [8.962, 4.922, 19.075], [3.968, 5.257, 17.574], [0.217, 7.248, 23.361], [0.812, 1.353, 16.029], [2.697, 0.584, 12.531], [7.492, 4.11, 15.768], [5.696, 8.244, 15.363], [9.19, 10.103, 16.286], [3.852, 1.749, 16.368], [5.214, 8.656, 17.937], [9.631, 9.732, 12.022], [5.557, 1.312, 18.176], [9.39, 2.478, 13.43], [0.186, 7.629, 13.717], [7.048, 8.525, 19.809], [3.04, 6.018, 13.092]]}, "run_times": ["melt and quench of 2 cells with the learned potential PET-MAD, 64 runs (157 atoms): 2,213 to 6,063 s each on 4 vCPUs (AMD EPYC, Intel Xeon).", "r²SCAN relaxation, 122 runs (157 atoms): 121 to 1,077 s each on 16 vCPUs (AMD EPYC, Intel Xeon).", "HSE06 single point, 4 runs (157 atoms): 434 to 821 s each on 16 vCPUs (AMD EPYC, Intel Xeon)."]}